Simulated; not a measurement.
{"material": "amorphous HfMgO₃ on 4H-SiC", "family": "amorphous insulators on GaN and silicon carbide", "design": {"channel": "4H-SiC", "host": "Hf", "guest": "Mg", "share": 0.5, "nitrogen": 0}, "what": "one cell of amorphous HfMgO₃", "formula": "Hf22Mg22O66", "method": "Quenched from the melt with the learned potential PET-MAD, which also gave the vibrations, and relaxed with its cell in r²SCAN (our DFT code). The gap with vibrations is from one snapshot, so its difference from the gap at rest is noisy. A gap is at Γ. It passes over one filled level for every 20 anions, and up to as many empty ones that are spread over fewer than ten atoms. The optical permittivity is from r²SCAN in VASP.", "check_against_measurements": {"summary": "Barriers for holes were compared with 18 photoemission values from three groups, mostly of simple oxides on GaN. A change of insulator within one group's values was 0.63 eV off, against 1.03 eV for predicting no change, but among the metal oxides alone it was hardly better than predicting no change. Barriers for electrons failed the same check (1.6 eV off, no better than no change), and oxynitrides, the interface's own dipole and the other properties are unchecked.", "properties": {"barrier for holes": {"bar": "missed, with an error in a change of 0.63 eV, where 0.5 was allowed and predicting no change gives 1.03", "least_change_taken_as_resolved": "0.65 eV"}}, "failed": {"barrier for electrons": "an error in a change of 1.63 eV, against a bar of 0.50 and 1.60 for predicting no change"}}, "known_limit": "Against 12 measured cases on GaN and SiC, ten of this method's conduction edges were within about 0.8 eV, as often high as low. MgO's was about 3 eV too low, and that of an oxide of Al and Ti 1.5 eV too high. So a change in the barrier for electrons between insulators was no better than predicting none.", "caveats": ["By our own rule, a cell is partly crystallised if its cations' strongest Bragg peak is over half a perfect crystal's. Glassy ones have 0.15 to 0.4 of it, and some lie between.", "The hybrid's gaps of these glasses can miss those of real films by about 2 eV either way. Silica's is 9.9 eV against a measured 8.9 (Afanas'ev and Stesmans, 2000), and MgO's barriers on GaN are 2.3 eV for holes and 0.1 for electrons, against a measured 1.2 and 2.8 (Supardan and colleagues, 2019)."], "quench_ps": 14.1, "partly_crystallised": false, "density_g_cm3": 6.879, "optical_permittivity_zz": 3.639, "gap_ev": {"r2scan": 4.484, "hse06": 5.5, "dielectric_dependent_pbe0": 6.476, "dielectric_dependent_pbe0_with_vibrations": 6.232}, "cations": {"Hf": {"anions_around": 6.364, "median_bond_angstrom": 2.105}, "Mg": {"anions_around": 5.0, "median_bond_angstrom": 2.038}}, "largest_force_left_ev_angstrom": 0.024, "structure_from_learned_potential": {"lattice_angstrom": [[11.074, 0.0, 0.0], [0.0, 11.074, 0.0], [0.0, 0.0, 11.074]], "sites_fractional": [["Mg", 0.7147, 0.7106, 0.7669], ["O", 0.1475, 0.9288, 0.1436], ["O", 0.7963, 0.3555, 0.6174], ["Mg", 0.8921, 0.3217, 0.0337], ["Hf", 0.2975, 0.0807, 0.4982], ["Mg", 0.4445, 0.5707, 0.9789], ["O", 0.7504, 0.2898, 0.3251], ["Hf", 0.1577, 0.5424, 0.0166], ["Hf", 0.4202, 0.5654, 0.2417], ["O", 0.0797, 0.562, 0.8441], ["Hf", 0.9699, 0.5223, 0.2785], ["O", 0.6607, 0.9144, 0.24], ["Mg", 0.7066, 0.5499, 0.9784], ["Hf", 0.6013, 0.7667, 0.1302], ["Hf", 0.326, 0.0579, 0.795], ["Hf", 0.2346, 0.6299, 0.7626], ["O", 0.5603, 0.5006, 0.3819], ["Mg", 0.4797, 0.8209, 0.8821], ["Hf", 0.8249, 0.908, 0.3367], ["O", 0.3952, 0.9314, 0.1903], ["O", 0.1366, 0.7279, 0.6345], ["O", 0.7517, 0.0972, 0.9079], ["O", 0.451, 0.19, 0.8673], ["Mg", 0.9995, 0.0135, 0.0966], ["O", 0.9259, 0.5788, 0.6022], ["O", 0.9292, 0.217, 0.4604], ["Hf", 0.9349, 0.4942, 0.7668], ["O", 0.9617, 0.8861, 0.6701], ["O", 0.5218, 0.7193, 0.295], ["O", 0.4742, 0.9478, 0.4575], ["O", 0.9195, 0.9021, 0.9813], ["O", 0.05, 0.3511, 0.6848], ["O", 0.8984, 0.3426, 0.8633], ["Mg", 0.7838, 0.2483, 0.7734], ["Mg", 0.4239, 0.8431, 0.6196], ["Mg", 0.3081, 0.3095, 0.9367], ["O", 0.28, 0.71, 0.2409], ["O", 0.1168, 0.0316, 0.8138], ["O", 0.7952, 0.7648, 0.4511], ["O", 0.5895, 0.132, 0.1683], ["Hf", 0.2114, 0.6039, 0.4721], ["O", 0.3484, 0.4933, 0.846], ["O", 0.1355, 0.3693, 0.9754], ["O", 0.6121, 0.9025, 0.0009], ["Mg", 0.9735, 0.0633, 0.5564], ["Mg", 0.6744, 0.6262, 0.4477], ["O", 0.001, 0.1713, 0.0028], ["O", 0.3965, 0.708, 0.7383], ["Mg", 0.4366, 0.2146, 0.1587], ["O", 0.0587, 0.6841, 0.3963], ["Hf", 0.5645, 0.0621, 0.3446], ["O", 0.4852, 0.9452, 0.7557], ["O", 0.3936, 0.1531, 0.6375], ["Hf", 0.4343, 0.3472, 0.4202], ["O", 0.0633, 0.4404, 0.4114], ["O", 0.9163, 0.13, 0.7248], ["Mg", 0.0914, 0.8539, 0.3065], ["O", 0.2205, 0.7032, 0.9469], ["O", 0.8242, 0.6014, 0.8515], ["O", 0.6276, 0.6392, 0.6225], ["O", 0.3158, 0.4928, 0.3732], ["O", 0.6613, 0.162, 0.6772], ["O", 0.3428, 0.7246, 0.4908], ["Hf", 0.6691, 0.4246, 0.236], ["O", 0.4816, 0.3639, 0.2354], ["O", 0.2851, 0.9535, 0.6401], ["O", 0.5645, 0.5571, 0.1215], ["O", 0.9767, 0.9226, 0.4404], ["O", 0.235, 0.5122, 0.6231], ["Hf", 0.7067, 0.0357, 0.0755], ["Mg", 0.1334, 0.9004, 0.6928], ["Hf", 0.0551, 0.2147, 0.8272], ["Mg", 0.2474, 0.0643, 0.2206], ["O", 0.9734, 0.3638, 0.1891], ["O", 0.1342, 0.1203, 0.5449], ["Hf", 0.9571, 0.7496, 0.5419], ["Mg", 0.9516, 0.3915, 0.5401], ["O", 0.3904, 0.1444, 0.3279], ["Hf", 0.2845, 0.8359, 0.0688], ["O", 0.2857, 0.1987, 0.0837], ["Hf", 0.5121, 0.5457, 0.72], ["O", 0.025, 0.605, 0.1216], ["O", 0.0944, 0.1613, 0.2611], ["O", 0.2346, 0.9459, 0.3774], ["Hf", 0.5171, 0.2617, 0.7157], ["Mg", 0.9117, 0.2074, 0.2781], ["O", 0.5653, 0.2189, 0.4543], ["Hf", 0.3774, 0.8321, 0.344], ["O", 0.3179, 0.5067, 0.0954], ["O", 0.4586, 0.4009, 0.6035], ["Mg", 0.1108, 0.2521, 0.4122], ["O", 0.4416, 0.7367, 0.0414], ["O", 0.2743, 0.2804, 0.4764], ["O", 0.85, 0.0615, 0.1914], ["O", 0.7455, 0.8823, 0.7709], ["Mg", 0.634, 0.0173, 0.7893], ["O", 0.2342, 0.2336, 0.7938], ["O", 0.5798, 0.639, 0.871], ["O", 0.7976, 0.5379, 0.3192], ["Hf", 0.8906, 0.9694, 0.8206], ["Mg", 0.1211, 0.2574, 0.1147], ["Hf", 0.7446, 0.2274, 0.5005], ["O", 0.743, 0.4015, 0.0747], ["O", 0.752, 0.6924, 0.0837], ["O", 0.9336, 0.8294, 0.2232], ["Mg", 0.2267, 0.3339, 0.6432], ["O", 0.599, 0.4036, 0.7986], ["O", 0.7331, 0.0502, 0.4326], ["O", 0.3295, 0.9329, 0.9285], ["Mg", 0.9139, 0.7482, 0.0701]]}, "structure_after_r2scan": {"lattice_angstrom": [[11.361, -0.048, -0.165], [-0.048, 10.815, -0.35], [-0.165, -0.35, 10.853]], "sites_fractional": [["Mg", 0.7102, 0.7229, 0.7668], ["O", 0.1545, 0.9248, 0.1469], ["O", 0.8108, 0.3607, 0.6341], ["Mg", 0.8713, 0.286, 0.0283], ["Hf", 0.3063, 0.082, 0.5083], ["Mg", 0.4479, 0.5588, 0.9617], ["O", 0.7547, 0.2954, 0.3295], ["Hf", 0.1524, 0.5485, 0.011], ["Hf", 0.4209, 0.5496, 0.2307], ["O", 0.0755, 0.5643, 0.8385], ["Hf", 0.9603, 0.5207, 0.2703], ["O", 0.6678, 0.9044, 0.2446], ["Mg", 0.6945, 0.5318, 0.9634], ["Hf", 0.6019, 0.7546, 0.1273], ["Hf", 0.3263, 0.0632, 0.8076], ["Hf", 0.2226, 0.6441, 0.755], ["O", 0.555, 0.4935, 0.3743], ["Mg", 0.4821, 0.8291, 0.8874], ["Hf", 0.8249, 0.909, 0.3472], ["O", 0.4119, 0.9352, 0.2061], ["O", 0.1433, 0.7331, 0.6073], ["O", 0.7552, 0.1134, 0.919], ["O", 0.4512, 0.2119, 0.9057], ["Mg", 1.0, 0.0077, 0.1188], ["O", 0.9317, 0.5723, 0.5994], ["O", 0.9311, 0.2242, 0.4624], ["Hf", 0.9233, 0.4895, 0.7663], ["O", 0.9767, 0.8509, 0.7025], ["O", 0.5244, 0.7127, 0.2966], ["O", 0.4751, 0.9489, 0.4652], ["O", 0.8942, 0.9053, 0.9956], ["O", 0.0577, 0.3442, 0.6845], ["O", 0.9065, 0.3434, 0.8706], ["Mg", 0.7973, 0.2386, 0.7756], ["Mg", 0.4338, 0.8467, 0.6225], ["Mg", 0.3006, 0.3228, 0.9637], ["O", 0.2842, 0.7001, 0.2294], ["O", 0.1316, 0.0365, 0.8085], ["O", 0.7963, 0.7628, 0.4509], ["O", 0.5947, 0.1213, 0.1642], ["Hf", 0.2064, 0.5974, 0.4571], ["O", 0.3343, 0.5047, 0.8206], ["O", 0.1279, 0.366, 0.9766], ["O", 0.6185, 0.8902, 0.0016], ["Mg", 0.9735, 0.0852, 0.5547], ["Mg", 0.6544, 0.6419, 0.4352], ["O", 0.999, 0.1508, 0.9935], ["O", 0.3836, 0.721, 0.738], ["Mg", 0.4524, 0.1976, 0.0983], ["O", 0.0527, 0.6784, 0.3833], ["Hf", 0.5548, 0.0537, 0.334], ["O", 0.4931, 0.9563, 0.7667], ["O", 0.3981, 0.1629, 0.6582], ["Hf", 0.4304, 0.3374, 0.4118], ["O", 0.0638, 0.4379, 0.4014], ["O", 0.9208, 0.1209, 0.7247], ["Mg", 0.0929, 0.8544, 0.3121], ["O", 0.2148, 0.7109, 0.9471], ["O", 0.8107, 0.5992, 0.8438], ["O", 0.6083, 0.6631, 0.6135], ["O", 0.3137, 0.4778, 0.3564], ["O", 0.6542, 0.1831, 0.6898], ["O", 0.3496, 0.7112, 0.4857], ["Hf", 0.663, 0.4116, 0.2267], ["O", 0.4801, 0.3473, 0.217], ["O", 0.296, 0.9539, 0.6455], ["O", 0.5616, 0.5471, 0.1108], ["O", 0.9777, 0.9213, 0.4639], ["O", 0.2284, 0.5161, 0.6098], ["Hf", 0.7201, 0.0253, 0.0731], ["Mg", 0.1319, 0.9245, 0.653], ["Hf", 0.0666, 0.2212, 0.8297], ["Mg", 0.2512, 0.0744, 0.2243], ["O", 0.9626, 0.354, 0.1785], ["O", 0.1392, 0.1054, 0.5508], ["Hf", 0.9572, 0.7419, 0.5436], ["Mg", 0.9607, 0.3951, 0.5374], ["O", 0.3881, 0.1449, 0.3402], ["Hf", 0.2928, 0.8382, 0.0713], ["O", 0.2792, 0.1968, 0.0923], ["Hf", 0.4965, 0.5692, 0.7102], ["O", 0.0199, 0.6024, 0.1173], ["O", 0.0907, 0.1559, 0.2615], ["O", 0.2394, 0.9383, 0.383], ["Hf", 0.5148, 0.2785, 0.7451], ["Mg", 0.9128, 0.2173, 0.2827], ["O", 0.5708, 0.2206, 0.4428], ["Hf", 0.3785, 0.8226, 0.3496], ["O", 0.3203, 0.4911, 0.0703], ["O", 0.4709, 0.3996, 0.6061], ["Mg", 0.1166, 0.2487, 0.4215], ["O", 0.439, 0.7306, 0.0397], ["O", 0.2767, 0.2784, 0.4906], ["O", 0.8496, 0.0663, 0.2022], ["O", 0.7581, 0.8951, 0.762], ["Mg", 0.645, 0.0246, 0.779], ["O", 0.2426, 0.2412, 0.8064], ["O", 0.5751, 0.6652, 0.8626], ["O", 0.7927, 0.5373, 0.3053], ["Hf", 0.9072, 0.9674, 0.8286], ["Mg", 0.1119, 0.2531, 0.1153], ["Hf", 0.7408, 0.2352, 0.4989], ["O", 0.7298, 0.3795, 0.0627], ["O", 0.7496, 0.6781, 0.0844], ["O", 0.9385, 0.8429, 0.2262], ["Mg", 0.2382, 0.3485, 0.6633], ["O", 0.5687, 0.4393, 0.834], ["O", 0.7346, 0.0535, 0.4408], ["O", 0.3423, 0.9446, 0.9433], ["Mg", 0.904, 0.7437, 0.0721]]}, "run_times": ["r²SCAN and HSE06 on the channel's crystal in our DFT code (8 atoms): 8 s on 16 vCPUs (Intel Xeon).", "melt, quench and vibrations of the glass with PET-MAD, 6 runs (110 atoms): 1,648 to 2,528 s each on 4 vCPUs (AMD EPYC).", "r²SCAN relaxation of the glass in our DFT code, 6 runs (110 atoms): 123 to 495 s each on 16 vCPUs (AMD EPYC, Intel Xeon).", "levels of the glass in our DFT code, once with HSE06 and twice with dielectric-dependent PBE0, 6 runs (110 atoms): 381 to 506 s each on 16 vCPUs (AMD EPYC).", "melt and quench of the insulator on the channel with PET-MAD, 10 runs (285 atoms): 693 to 1,690 s each on 16 vCPUs (AMD EPYC, Intel Xeon).", "r²SCAN relaxation of the stack in our DFT code, 10 runs (381 atoms): 191 to 573 s each on 16 vCPUs (AMD EPYC, Intel Xeon)."]}